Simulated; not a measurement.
{"conductor": "IrAl (CsCl type)", "boundary": "Σ37 (743)[-111] symmetric tilt boundary", "disorientation_deg": 50.6, "series": ["The resistance of grain boundaries in IrAl (CsCl type): symmetric tilt about [-111]", "The resistance of the Σ37 (743)[-111] symmetric tilt boundary in cubic conductors"], "method": "Landauer transmission at zero bias between two semi-infinite perfect crystals, from plane-wave PAW DFT in our DFT code, in r²SCAN, PBEsol, LAK (the meta-GGA of Lebeda, Aschebrock and Kümmel) and PBEsol+SOC (with spin–orbit coupling), all on one structure. The junction's potential comes from a slab of 310 atoms, with about 15 Å or more of each crystal, k-points that span 57 Å or more, Fermi–Dirac occupations at 300 K and no search for lower electronic states. Each crystal's potential comes from a bulk run of its own. The plane waves fade out smoothly around 570 eV in r²SCAN, 330 eV in PBEsol, 570 eV in LAK and 330 eV in PBEsol+SOC. The conductance per area, G, is averaged over the electrons' energies at 300 K, with the atoms at rest, and is summed over 789 inequivalent k-points in r²SCAN, which the program refined. With G₁ and G₂ the perfect crystals' ballistic conductances, the specific resistance is 1/G − (1/G₁ + 1/G₂)/2, a formula that takes the arriving electrons' directions to be randomised. 1 fΩ m² is 10⁻¹⁵ Ω m². In r²SCAN, PBEsol, LAK and PBEsol+SOC we left out the program's second self-consistent run, at 300 K and on refined k-points.", "structure_found_by": "The clean boundary is flat, ordered and at 0 K. 734 trials on interatomic potentials, ranked by the learned potential PET-MAD, proposed its forms, at the crystal's own composition. r²SCAN relaxed the best in a periodic bicrystal, whose boundaries are about 12 Å apart, and this is the lowest that ended soundly, or the simplest that ties with it. It was then set between two perfect crystals at r²SCAN's lattice, which were held at the offset of that bicrystal's grains, and r²SCAN relaxed the 24 Å between them again, in a slab with about 7 Å or more of each.", "tests": "On 15 ordered grain boundaries in 11 conductors, 25 Å of each crystal in the slab changed the resistance by at most 0.5%. Relaxing a region about 10 Å thicker around each of those boundaries changed its resistance by at most 2%. As a second code, SIESTA with TBtrans repeated 200 of our smaller ordered boundaries in PBEsol, on the same structures and by the same formula. Of those, 95 had a guest, and 183 were drawn at random. It gave no result on 2 more. Our DFT code's whole resistance differed from SIESTA's by a median 1.3%, and by at most 20%.", "lab_check": "We found no usable measurement of the resistance of a boundary or fault in such a compound. On elemental metals' clean boundaries this method missed its lab check, as in earlier studies, since real polycrystals resisted up to several times as much.", "doubts": ["Some of these results are doubtful; see the notes after them."], "results": {"r²SCAN": {"specific_resistance_fOhm_m2": 7.02, "conductance_per_fOhm_m2": 0.09776, "perfect_crystal's_ballistic_conductance_per_fOhm_m2": 0.311, "percent_of_channels_reflected": 68.6, "program's_estimate_of_the_k_sum's_error_in_the_conductance_percent": 0.8}, "PBEsol": {"specific_resistance_fOhm_m2": 6.32, "conductance_per_fOhm_m2": 0.1067, "perfect_crystal's_ballistic_conductance_per_fOhm_m2": 0.328, "percent_of_channels_reflected": 67.4, "program's_estimate_of_the_k_sum's_error_in_the_conductance_percent": 0.7}, "LAK": {"specific_resistance_fOhm_m2": 8.37, "conductance_per_fOhm_m2": 0.08399, "perfect_crystal's_ballistic_conductance_per_fOhm_m2": 0.283, "percent_of_channels_reflected": 70.3, "program's_estimate_of_the_k_sum's_error_in_the_conductance_percent": 0.8}, "PBEsol+SOC": {"specific_resistance_fOhm_m2": 7.38, "conductance_per_fOhm_m2": 0.0941, "perfect_crystal's_ballistic_conductance_per_fOhm_m2": 0.308, "percent_of_channels_reflected": 69.4, "program's_estimate_of_the_k_sum's_error_in_the_conductance_percent": 0.8}}, "range_across_methods_as_percent_of_their_mean": 28.2, "resistivity_that_one_such_boundary_across_a_line_every_10_nm_would_add_uOhm_cm": {"r²SCAN": 70.2, "PBEsol": 63.2, "LAK": 83.7, "PBEsol+SOC": 73.8}, "copper_calculated_likewise": {"boundary": "Σ5 (210)[001] symmetric tilt boundary", "specific_resistance_fOhm_m2": {"r²SCAN": 0.142, "PBEsol": 0.14, "LAK": 0.146}, "this_boundary's_over_that": {"r²SCAN": 49, "PBEsol": 45, "LAK": 57}}, "the_boundary": {"about": "In r²SCAN, for the clean boundary in the periodic bicrystal. A bond joins unlike atoms within 3.24 Å. An atom is disturbed if its neighbours lie, as a root mean square, over a tenth of the shortest bond from their places in either grain. The grains are distorted even in their middles, so the bicrystal's two boundaries interact. ", "lattice_constants_A": [2.994, 2.994, 2.994], "energy_J_m2": 1.193, "excess_volume_A3_per_A2": 0.3, "repeat's_area_A2": 77.1, "the_boundary's_plane_is": "no mirror or glide plane", "disturbed_atoms_per_nm2": 31.1, "net_bonds_missing_per_nm2": 13.0, "shortest_distances_A": {"bicrystal": {"Al–Al": 2.61, "Al–Ir": 2.43, "Ir–Ir": 2.67}, "bulk": {"Al–Al": 2.99, "Al–Ir": 2.59, "Ir–Ir": 2.99}}}, "its_electrons": {"method": "r²SCAN", "percent_reflected_at_0.15_eV_below_the_Fermi_level_at_it_and_0.15_eV_above": [70, 69, 69], "least_and_most_Bader_charge_e": {"between_the_crystals": {"Al": [2.02, 2.34], "Ir": [-2.83, -2.04]}, "in_the_lower_crystal": {"Al": 2.33, "Ir": -2.33}}}, "structure": {"repeat_in_the_plane_A": [[5.1851, 0.0, 0.0], [1.7284, 14.8679, 0.0]], "lower_crystal": {"fills_the_heights_below_A": 0.405, "vectors_A": [[-5.1851, 0.0, 0.0], [-1.7284, -14.8679, 0.0], [0.0, -4.2193, 0.348]], "atoms_A": [["Ir", 6.044, 11.793, 6.147], ["Al", 6.908, 11.994, 8.583]]}, "atoms_between_A": [["Al", 5.163, 4.969, 0.557], ["Ir", 2.569, 4.969, 0.588], ["Al", 5.171, 0.734, 0.907], ["Ir", 2.581, 0.735, 0.922], ["Al", 1.721, 11.387, 1.277], ["Ir", 4.311, 11.387, 1.284], ["Al", 1.708, 7.187, 1.619], ["Ir", 4.301, 7.185, 1.628], ["Al", 1.701, 2.952, 1.944], ["Ir", 4.299, 2.954, 1.95], ["Al", 3.445, 13.584, 2.32], ["Ir", 6.041, 13.586, 2.317], ["Al", 3.438, 9.394, 2.683], ["Ir", 6.027, 9.392, 2.684], ["Al", 3.425, 5.18, 2.997], ["Ir", 0.83, 5.18, 2.996], ["Al", 3.433, 0.924, 3.331], ["Ir", 0.846, 0.927, 3.325], ["Al", 5.174, 11.586, 3.747], ["Ir", 2.576, 11.584, 3.733], ["Al", 5.154, 7.401, 4.07], ["Ir", 2.559, 7.401, 4.061], ["Al", 5.147, 3.152, 4.352], ["Ir", 2.56, 3.157, 4.341], ["Al", 1.721, 13.77, 4.781], ["Ir", 4.317, 13.773, 4.74], ["Al", 1.704, 9.606, 5.16], ["Ir", 4.286, 9.602, 5.142], ["Al", 1.682, 5.394, 5.416], ["Ir", 4.276, 5.393, 5.408], ["Al", 1.69, 1.108, 5.733], ["Ir", 4.295, 1.116, 5.712], ["Al", 3.446, 11.781, 6.242], ["Ir", 6.027, 11.775, 6.209], ["Al", 3.414, 7.621, 6.521], ["Ir", 6.003, 7.623, 6.504], ["Ir", 0.819, 3.362, 6.713], ["Al", 3.394, 3.347, 6.732], ["Ir", 2.603, 13.954, 7.175], ["Al", 5.171, 13.947, 7.238], ["Ir", 2.551, 9.806, 7.639], ["Al", 5.155, 9.823, 7.676], ["Ir", 2.526, 5.615, 7.804], ["Al", 5.13, 5.608, 7.836], ["Ir", 2.547, 1.315, 8.062], ["Al", 5.115, 1.292, 8.089], ["Ir", 4.285, 11.971, 8.738], ["Al", 1.724, 11.979, 8.798], ["Ir", 4.273, 7.805, 8.955], ["Al", 1.676, 7.824, 9.001], ["Ir", 4.244, 3.582, 9.041], ["Al", 1.657, 3.542, 9.091], ["Ir", 6.005, 14.164, 9.574], ["Al", 3.426, 14.144, 9.926], ["Ir", 5.993, 10.006, 10.2], ["Ir", 0.818, 5.746, 10.239], ["Al", 3.413, 5.737, 10.259], ["Al", 3.416, 10.032, 10.279], ["Ir", 0.808, 1.543, 10.34], ["Al", 3.386, 1.443, 10.418], ["Ir", 2.498, 12.228, 11.351], ["Ir", 2.555, 3.659, 11.384], ["Al", 5.1, 12.358, 11.387], ["Ir", 2.546, 7.871, 11.387], ["Al", 5.147, 3.669, 11.406], ["Al", 5.136, 7.867, 11.411], ["Al", 1.703, 1.413, 12.597], ["Ir", 4.267, 1.69, 12.668], ["Ir", 4.234, 5.73, 12.734], ["Al", 1.65, 5.693, 12.735], ["Al", 1.667, 9.993, 12.766], ["Ir", 4.263, 9.808, 12.834], ["Al", 1.609, 14.073, 13.057], ["Ir", 4.23, 13.979, 13.409], ["Al", 5.166, 3.548, 13.992], ["Ir", 2.554, 3.506, 14.037], ["Al", 5.139, 7.732, 14.1], ["Ir", 2.55, 7.719, 14.143], ["Al", 5.156, 11.846, 14.274], ["Ir", 2.545, 11.889, 14.354], ["Al", 3.365, 1.177, 14.879], ["Ir", 0.802, 1.244, 14.939], ["Al", 3.423, 5.544, 15.198], ["Ir", 0.825, 5.547, 15.235], ["Al", 3.429, 9.746, 15.369], ["Ir", 6.012, 9.72, 15.429], ["Al", 3.414, 13.881, 15.778], ["Ir", 6.019, 13.888, 15.829], ["Al", 1.665, 3.268, 16.305], ["Ir", 4.273, 3.289, 16.349], ["Al", 1.699, 7.546, 16.537], ["Ir", 4.287, 7.535, 16.576], ["Al", 1.716, 11.705, 16.788], ["Ir", 4.302, 11.703, 16.853], ["Ir", 2.559, 1.041, 17.307], ["Al", 5.139, 1.039, 17.278], ["Al", 5.147, 5.314, 17.626], ["Ir", 2.552, 5.316, 17.652], ["Al", 5.169, 9.53, 17.886], ["Ir", 2.568, 9.525, 17.918], ["Al", 5.169, 13.699, 18.242], ["Ir", 2.572, 13.7, 18.276], ["Ir", 0.838, 3.077, 18.706], ["Al", 3.418, 3.072, 18.691], ["Al", 3.431, 7.322, 18.984], ["Ir", 0.839, 7.321, 19.0], ["Al", 3.445, 11.514, 19.291], ["Ir", 6.036, 11.515, 19.31], ["Al", 1.701, 0.848, 19.695], ["Ir", 4.299, 0.849, 19.704], ["Al", 1.702, 5.099, 20.048], ["Ir", 4.295, 5.099, 20.057], ["Al", 1.714, 9.32, 20.355], ["Ir", 4.303, 9.319, 20.366], ["Al", 1.714, 13.512, 20.707], ["Ir", 4.304, 13.514, 20.715], ["Al", 5.162, 2.871, 21.094], ["Ir", 2.574, 2.873, 21.101], ["Al", 5.17, 7.109, 21.42], ["Ir", 2.577, 7.108, 21.426], ["Al", 5.177, 11.315, 21.749], ["Ir", 2.582, 11.314, 21.757], ["Al", 3.44, 0.655, 22.12], ["Ir", 0.846, 0.656, 22.12], ["Al", 3.441, 4.889, 22.474], ["Ir", 0.85, 4.89, 22.469], ["Al", 3.448, 9.11, 22.807], ["Ir", 6.039, 9.11, 22.802], ["Al", 3.446, 13.316, 23.155], ["Ir", 6.039, 13.317, 23.149], ["Al", 1.717, 2.671, 23.52], ["Ir", 4.313, 2.67, 23.509], ["Al", 1.724, 6.898, 23.862], ["Ir", 4.316, 6.898, 23.849], ["Al", 1.726, 11.113, 24.206], ["Ir", 4.318, 11.111, 24.19], ["Al", 5.175, 0.458, 24.566], ["Ir", 2.581, 0.458, 24.533]], "upper_crystal": {"fills_the_heights_above_A": 24.72, "vectors_A": [[5.1851, 0.0, 0.0], [1.7284, 14.8679, 0.0], [0.0, 4.2193, 0.348]], "atoms_A": [["Ir", 0.869, 3.075, 18.63], ["Al", 0.005, 2.874, 21.066]]}}, "notes_on_the_results": {"doubts": ["The bicrystal in which it was searched was distorted even in its grains' middles, so thicker grains may have another form.", "In LAK: a crystal's potential in the slab strays from its bulk's by over 0.15 eV somewhere, so the slab may be too short.", "In the transmission's longer slab r²SCAN leaves a force of 0.27 eV/Å on a relaxed atom."]}, "run_times": ["r²SCAN relaxation between two leads, in our DFT code (218 atoms): 625 s on 32 vCPUs (AMD EPYC).", "r²SCAN transmission in our DFT code (310 atoms): 956 s on one H100.", "PBEsol transmission in our DFT code (310 atoms): 720 s on one H100.", "LAK transmission in our DFT code (310 atoms): 1,021 s on one H100.", "PBEsol+SOC transmission in our DFT code (310 atoms): 5,507 s on one H100."]}